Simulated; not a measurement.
{"formula": "Sr2YCu2AlO7", "space_group": "Ima2", "property": "orbital make-up of the electronic states", "method": {"name": "r²SCAN+U (U = 3 eV on Cu), with Löwdin's projections of the states", "program": "our DFT code", "known_error": "In our tests on eleven compounds of Cr to Ni, VASP's U, which acts on other orbitals than our DFT code's, gave the d states 1 to 9 points more of the valence edge, in one made the lowest empty state another band's, and moved the d states' centre up by up to 0.4 eV and the anion's p down by up to 0.6 in the five where those were compared, while another choice of orbitals often changes a share by 10 to 60% of itself."}, "notes": ["Our DFT code projects the states on free atoms' orbitals, made orthogonal by Löwdin's method, and our own script averages over energy, so counts and shares are approximate.", "A shell's centre is the mean energy of the middle 80% of its filled states, over all its element's atoms, and its marks are the means around their 10% and 90% points. Its count includes its share of the bonds, so a formally empty shell has one too.", "What a shell has below the lowest energy that is counted, as in the 2s bands of N, O and F, is left out, so its count can be short.", "Energies are from the valence-band top, and states are counted down to −12 eV. A shell may have gaps between its marks, so its centre is a mean and needn't be a level. Weight in a distant band can pull a mark far out, and the centre too.", "The U lowers the filled states of the shell that it acts on and raises the empty ones, so these figures depend on its size.", "The shares of the highest filled and the lowest empty state are means over any states that are degenerate with them. Those within 0.3 eV can differ, since a flatter band nearby can outweigh that state.", "The rest of the states lies in shells that aren't named, such as most elements' outer s, or in no orbital, as between the atoms. Most metals' empty p shells aren't projected on, so their neighbours' counts and shares take in part of that weight.", "The empty d shell of Sr is projected on for the shares, and not for the counts.", "The d shells of Sr and Y are wide enough to take in part of the neighbours' states, so their weight in the filled states can be too high.", "The remaining notes are on the crystal's structure and ground state.", "In our tests on ten oxides and oxychlorides of divalent Cu, the gap in r²SCAN with a U missed measured ones by 0.4 eV on average, and was from 1.0 too narrow to 0.4 too wide.", "r²SCAN+U can choose the wrong magnetic order, or give one to a crystal that really has none."], "caution": "The crystal's structure or ground state is in some doubt; see the notes after the results.", "structure": {"cell": {"a": 22.457, "b": 5.501, "c": 5.376}, "sites": [["Sr", "8c", 0.1527, 0.0174, 0], ["Y", "4a", 0, 0, 0.0026], ["Cu", "8c", 0.0745, -0.0005, 0.5037], ["Al", "4b", 0.25, 0.5743, 0.9675], ["O", "4b", 0.25, 0.6495, 0.6431], ["O", "8c", 0.0625, 0.2432, 0.2474], ["O", "8c", 0.066, 0.7436, 0.2603], ["O", "8c", 0.1799, 0.0524, 0.5245]], "relaxed_in": "r²SCAN+U (U = 3 eV on Cu)", "starting_structure": "a calculated one from the Materials Project"}, "values": {"filled_shells": {"Y 4d": {"electrons_per_atom": 1.2, "centre_eV": -3.37, "lower_mark_eV": -5.6, "upper_mark_eV": -1.5}, "Cu 3d": {"electrons_per_atom": 9.2, "centre_eV": -3.75, "lower_mark_eV": -5.6, "upper_mark_eV": -1.4}, "Al 3p": {"electrons_per_atom": 0.7, "centre_eV": -3.31, "lower_mark_eV": -4.8, "upper_mark_eV": -1.5}, "O 2p": {"electrons_per_atom": 5.2, "centre_eV": -2.57, "lower_mark_eV": -5.2, "upper_mark_eV": -1.0}}, "shares_within_0.3_eV_of_the_valence_band_top_percent": {"O 2p": 70, "Cu 3d": 25, "Y 4d": 1, "the rest": 4}, "shares_within_0.3_eV_of_the_conduction_band_bottom_percent": {"Cu 3d": 67, "O 2p": 19, "Y 4d": 1, "the rest": 13}, "shares_of_the_highest_filled_state_percent": {"O 2p": 73, "Cu 3d": 23, "Y 4d": 1, "the rest": 3}, "shares_of_the_lowest_empty_state_percent": {"Cu 3d": 70, "O 2p": 14, "Y 4d": 1, "the rest": 15}}, "ground_state": {"method": "r²SCAN+U", "program": "our DFT code", "energy_above_hull_meV_per_atom": 6, "magnetic_order": "antiferromagnetic"}, "notes_on_the_results": {"notes": ["The remaining notes are on the crystal's structure and ground state.", "The electrons with a U may settle in several states, and this is the lowest that a search found in this cell."]}, "run_times": {"this_property": ["Our DFT code, r²SCAN+U single point with density of states, 2 runs (26 atoms, 5×5×5 k-mesh, 11×11×11 k-mesh for the density of states, spin-polarised): 7.7 to 12 min each on 16 vCPUs (AMD EPYC).", "Of these, the runs added for the analysis of the shells (methods run: r²SCAN+U) used 3.2 vCPU-hours.", "Of these, the runs added for the analysis of the band edges (methods run: r²SCAN+U) used 2.1 vCPU-hours.", "A calculation may also rest on runs that weren't added for it."]}}